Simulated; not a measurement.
{"formula": "C15H21Br3", "space_group": "R3", "property": "relaxed structure and formation energy", "method": {"name": "r²SCAN+rVV10", "program": "dft", "known_error": "On molecular and organic crystals with hydrogen in our tests, none with a Hubbard U, it put 14 formation energies 0.1 eV per atom below their measured enthalpies, and made volumes 5% too small, on average. Its competing phases and elements may have used any of our builds. Put on one zero, their energies agreed within 0.13 meV per atom in nine of ten, but about one magnetic run in fifty ended in another state."}, "notes": ["The hull is built from a list of measured and predicted phases of these elements, in the same method. Most of those were relaxed by a learned potential and then loosely by DFT, which in a few left the potential's cell as it was.", "The formation energy leaves out zero-point energy, which matters with so much hydrogen.", "The cohesive energy is relative to free atoms, and not to free molecules.", "An organic compound can lie far above the hull and still keep, since its bonds change only over high barriers.", "The groups are judged by their atoms' distances, and leave out bonds to metals.", "A label such as C1 counts that element's sites, in the structure's order.", "The formation energy is relative to graphite, H₂ molecules and solid Br₂.", "Our list of phases has no other structure of this formula, so none was compared.", "In a crystal of molecules, the gap in r²SCAN+rVV10 was typically 35 to 45% narrower than by G₀W₀ in our tests."], "values": {"formation_energy_eV_per_atom": -0.113, "energy_above_hull_meV_per_atom": 76, "cohesive_energy_eV_per_atom": 4.45, "band_gap_eV": 3.72, "gap_is_direct": false, "least_direct_gap_eV": 3.76, "density_g_per_cm3": 1.84, "volume_Å3_per_atom": 10.21, "magnetic_order": "none", "covalent_groups_of_non_metals_per_formula_unit": {"C15H21Br3": 1}, "dimensions_of_bonding": 0, "is_polar": true, "nearest_neighbours_Å": {"C–H": 1.08, "C–C": 1.4, "C–Br": 2.01}, "neighbours": {"C1 and C3": "3 C at 1.40 to 1.51 Å", "C2": "2 H at 1.08 Å (110° apart), 1 C at 1.48 Å and 1 Br at 2.01 Å (C–C–Br 112°)", "C4": "3 H at 1.09 Å and 1 C at 1.53 Å", "C5": "2 H at 1.09 Å (105° apart) and 2 C at 1.51 and 1.53 Å (C–C–C 113°)", "H1, H2, H3, H4, H5, H6 and H7": "1 C at 1.08 to 1.09 Å", "Br": "1 C at 2.01 Å"}, "lowest_mixture_of_other_formulas": [{"formula": "CH4", "space_group": "I-43m", "share_of_atoms": 0.577, "formation_energy_eV_per_atom": -0.258, "structure_is_from": "the Materials Project"}, {"formula": "C", "share_of_atoms": 0.269}, {"formula": "HBr", "space_group": "Cmc2_1", "share_of_atoms": 0.154, "formation_energy_eV_per_atom": -0.264, "structure_is_from": "the Materials Project"}], "energy_above_that_mixture_meV_per_atom": 76}, "measured": ["Measured at an unlisted temperature: a = 16.565 Å and c = 5.335 Å (Walsdorff et al., Journal of the Chemical Society, Dalton Transactions, 1999; COD 7027193). The relaxed volume is 5.8% smaller. In the measured cell, the relaxed fractional coordinates put every atom but H within 0.10 Å of its measured place, and every H within 0.24 Å. A measured place of H is often rough, above all where it was found with X-rays, which hardly see H and put it too near the atom that it is bonded to.", "Measured: volume 10.84 Å³/atom (296 K, diffraction)."], "structure": {"cell": {"a": 16.324, "c": 5.176}, "sites": [["C", "9b", 0.0174, 0.0931, 0], ["C", "9b", 0.0357, 0.1917, 0.01], ["C", "9b", 0.0937, 0.0761, 0.9968], ["C", "9b", 0.1402, 0.7071, 0.9291], ["C", "9b", 0.1756, 0.7026, 0.658], ["H", "9b", 0.0194, 0.8041, 0.8781], ["H", "9b", 0.024, 0.8113, 0.3721], ["H", "9b", 0.103, 0.2415, 0.0961], ["H", "9b", 0.0783, 0.716, 0.9174], ["H", "9b", 0.1342, 0.4472, 0.7654], ["H", "9b", 0.195, 0.7662, 0.0394], ["H", "9b", 0.1957, 0.7685, 0.5556], ["Br", "9b", 0.0442, 0.2459, 0.6561]], "relaxed_in": "r²SCAN+rVV10", "before_relaxation": {"source": "a measured one from the Crystallography Open Database", "space_group": "R3", "cell": {"a": 16.565, "c": 5.335}, "sites": [["C", "9b", 0.0156, 0.0912, 0], ["C", "9b", 0.0325, 0.1888, 0.0102], ["C", "9b", 0.0919, 0.0758, 0.997], ["C", "9b", 0.1406, 0.7039, 0.919], ["C", "9b", 0.175, 0.6992, 0.6608], ["H", "9b", 0.0169, 0.8085, 0.9019], ["H", "9b", 0.0205, 0.8085, 0.3386], ["H", "9b", 0.0895, 0.2274, 0.0991], ["H", "9b", 0.0887, 0.7143, 0.905], ["H", "9b", 0.1441, 0.4602, 0.7679], ["H", "9b", 0.1898, 0.7541, 0.0112], ["H", "9b", 0.1928, 0.7566, 0.5745], ["Br", "9b", 0.0408, 0.2415, 0.6705]]}}, "notes_on_the_results": {"notes": ["DFT reaches this structure both by itself and after a learned potential has taken the relaxation's first steps. No distortion of lower symmetry was looked for, except any that an order of spins or orbitals brings, so the crystal may be unstable against one.", "Its volume ends 6% smaller than in the measured structure from which it began. The calculation leaves out thermal and zero-point expansion.", "The strongest bonds, judged by their lengths, form separate C₁₅H₂₁Br₃ groups, and the shortest contact between those is H–H at 2.10 Å. Between atoms other than H it is C–Br at 3.45 Å.", "No moments survive from a start with parallel spins.", "The band gap is indirect, from the zone-boundary point k = (0.5, 0, 0.5) to the zone-boundary point k = (0, 1, 0.5). The least direct gap lies at the zone-boundary point k = (0.5, 0, 0.5). Here k is in the reciprocal axes of the conventional cell."]}, "run_times": {"relaxation_and_ground_state": ["The learned potential PET-MAD, first guess at the structure, which DFT may not use (39 atoms): 23 s on 4 vCPUs (AMD EPYC).", "r²SCAN+rVV10 single point, 2 runs (39 atoms, 28 k-points, spin-polarised): 10 s each on 16 vCPUs (AMD EPYC).", "r²SCAN+rVV10 relaxation, 4 runs (39 atoms): from 7 s (16 k-points, 3 steps) to 24 s (28 k-points, 9 steps) on 16 vCPUs (AMD EPYC), summing to 53 s.", "r²SCAN+rVV10 single point with band energies, 2 runs (39 atoms, 28 k-points): 7 s (bands at 13 k-points) and 9 s (bands at 28 k-points) on 16 vCPUs (AMD EPYC).", "Together these used 25 vCPU-minutes."]}}